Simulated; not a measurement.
{"formula": "Sr4Ti3TaO12", "space_group": "Im-3m", "property": "a calculation that gave no result", "of": {"calculation": "magnetocrystalline anisotropy", "settings": {"functional": "r2SCAN", "self-consistent": false}}, "method": {"name": "magnetocrystalline anisotropy, for the crystal as relaxed in r²SCAN+U (U = 1.4 eV on Ti)", "program": "dft"}, "notes": ["The remaining notes are on the crystal's structure and ground state.", "r²SCAN+U can choose the wrong magnetic order, or give one to a crystal that really has none."], "caution": "The crystal's structure or ground state is in some doubt; see the notes after the results.", "structure": {"cell": {"a": 7.894}, "sites": [["Sr", "8c", 0.25, 0.25, 0.25], ["Ti", "6b", 0, 0.5, 0.5], ["Ta", "2a", 0, 0, 0], ["O", "12d", 0.25, 0, 0.5], ["O", "12e", 0.2496, 0, 0]], "relaxed_in": "r²SCAN+U (U = 1.4 eV on Ti)", "starting_structure": "a guess, made by putting other elements into another crystal's structure, and relaxing or resizing it with learned potentials"}, "ground_state": {"method": "r²SCAN+U", "program": "dft", "energy_above_hull_meV_per_atom": 3, "magnetic_order": "ferromagnetic"}, "notes_on_the_results": {"notes": ["No orbital moments are given, since its moments vanish in this functional. By its cubic symmetry the crystal has no anisotropy of second order.", "The remaining notes are on the crystal's structure and ground state.", "The ground state's Fermi level lies about 0.6 eV above a gap of about 2.5 eV, with 1 electron between them for every 20 atoms.", "The crystal comes out as a metal with its U, which suits insulators: a U favours moments, and an order of charges or orbitals that would open a gap can be missed."]}, "run_times": {"this_calculation": ["r²SCAN single point with force-theorem magnetic anisotropy, stopped by an error, 3 runs (20 atoms, 6×6×6 k-mesh, spin-polarised): 34 to 64 s each on 16 vCPUs (AMD EPYC), summing to 2.3 min."]}}